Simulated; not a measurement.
{"formula": "CuBSe2", "space_group": "C2/m", "property": "Seebeck coefficient against doping and temperature", "of": {"carriers": "electrons"}, "method": {"name": "Boltzmann equation at a constant relaxation time, on HSE06's bands with spin–orbit coupling, as our own script fitted them to its levels and r²SCAN's", "program": "The DFT code and BoltzTraP2 26.3.1", "known_error": "In our tests on five undoped semimetals at 300 K, it had the wrong sign in two, and missed the measured coefficients by 8 to 79 μV/K, while it gave another, Fe₂VAl, a false gap of about 1 eV. In later tests with the DFT code on ScAs and WSi₂, whose bands overlap by over 1 eV, it had the right signs, and missed their small coefficients by up to 7 μV/K. Our only test on a doped crystal whose bands overlap by over 0.1 eV in r²SCAN was Cu₃SbSe₄, which is really a semiconductor, and there it missed measured coefficients by up to 370 μV/K."}, "notes": ["BoltzTraP2 interpolated the bands from 632 k-points that symmetry leaves distinct, and misses further points near the edges by about 17 meV.", "Each mass is that of one parabolic band with as many electrons and the same conductivity or Seebeck coefficient. Those are of the electrons alone, and count the undoped crystal's own among them.", "The values without an axis are for grains of all orientations side by side. In so low a symmetry the axes are the conductivity's principal ones, which are found anew at each doping and temperature.", "While one sign of carrier conducts, the coefficient depends on how the relaxation time changes with energy, and not on its length. The second set of values has scattering in proportion to the density of states, which in doped crystals missed measurements by more, nearly always falling short, and sometimes had the wrong sign. Among undoped semimetals it had the measured sign in CoSi, NbP, NbAs, TaAs and ScAs, but on r²SCAN's bands not in Fe₂VAl.", "Doping only moves the Fermi level in the static crystal's bands, which is crude at 10²¹ per cm³. Phonon drag and polarons are left out, and whether the crystal can be so doped or so heated isn't calculated.", "The remaining notes are on the crystal's structure and ground state.", "r²SCAN puts Cu's and Ag's filled d levels too high, so such a compound's gap is typically 0.6 to 1.1 eV too narrow, and can close."], "caution": "Some of these results are doubtful; see the notes after them.", "values": {"seebeck_coefficient_microvolt_per_K": null}, "structure": {"cell": {"a": 10.091, "b": 7.264, "c": 4.068, "beta": 95.25}, "sites": [["Cu", "4e", 0.25, 0.25, 0], ["B", "4i", 0.0398, 0, 0.3288], ["Se", "4g", 0, 0.2218, 0], ["Se", "4i", 0.2452, 0, 0.3774]], "relaxed_in": "r²SCAN", "starting_structure": "a calculated one from the Alexandria database"}, "ground_state": {"method": "r²SCAN", "program": "dft", "energy_above_hull_meV_per_atom": 99, "magnetic_order": "none"}, "notes_on_the_results": {"notes": ["The interpolation misses further points near the edges by about 17 meV, which is more than our check allows. So the figures are only a guide, and aren't counted as this crystal's values.", "The bands are r²SCAN's, corrected by a fit to HSE06's own levels at 56 k-points. Near the edges the fit misses a point that is left out of it by about 15 meV, on average.", "The bands have an overlap of 0.61 eV, against an overlap of 0.60 eV in r²SCAN with spin–orbit coupling. A narrow gap or an overlap can change much with the method, and these results with it. HSE06 was made self-consistent on a thin k-mesh, which can widen a narrow gap by about 0.05 eV.", "Within 0.3 eV of their bottom, the conduction bands have minima at the zone-boundary point k = (0.5, 0.5, −0.5) (2 valleys). Here k is in the reciprocal axes of the conventional cell. Valleys with a barrier of under 15 meV between them count as one.", "If the real crystal has a gap, even HSE06 may leave it too narrow or closed, since the structure was relaxed without one, which can move the bonds that set it.", "The undoped crystal's own electrons and holes change the coefficient by 10 μV/K or more up to 10²¹ per cm³ at 300 K, up to 10²¹ at 600 K and up to 10²¹ at 900 K, and the second set's often at heavier doping and lower temperature too. Those values, of which some even have their sign reversed, hang on the overlap, and on giving electrons and holes the same relaxation time.", "The undoped values hang on the overlap, and the coefficient above all on the assumption that electrons and holes have the same relaxation time.", "The highest power factor is sought among the dopings of 10¹⁷ to 10²¹ per cm³ that give the coefficient the carriers' own sign, and leave the Fermi level within 0.5 eV of the overlap. At 300, 600 and 900 K it is still rising at one of those limits. At 300, 600 and 900 K its coefficient is under 100 μV/K in size, so the carriers' own conduction of heat would leave a poor thermoelectric.", "The remaining notes are on the crystal's structure and ground state.", "Another structure of this formula, one from the Materials Project in space group I-42d, lies 57 meV per atom below the crystal."]}, "run_times": {"this_property": ["r²SCAN+SOC single point with band energies, 9 runs (8 atoms, 360 k-points): from 11 s (bands at 37 k-points) to 54 s (bands at 99 k-points) on 16 vCPUs, summing to 4.8 min.", "Gaussian-process model of a hybrid's correction to the bands, 4 runs: 1 s each on 4 vCPUs (AMD EPYC), summing to 4 s.", "HSE06+SOC single point with band energies, 3 runs (8 atoms, 36 k-points, light settings): from 86 s to 1.9 min (both of those: bands at 12 k-points) on 16 vCPUs (Intel Xeon), summing to 5.1 min.", "BoltzTraP2, band interpolation and Boltzmann transport (8 atoms, 4 bands, 632 irreducible k-points): 6 s on 4 vCPUs (AMD EPYC).", "BoltzTraP2, band interpolation and search for valleys (8 atoms, 4 bands, 632 irreducible k-points): 5 s on 4 vCPUs (AMD EPYC).", "Together these used 2.7 vCPU-hours."]}}